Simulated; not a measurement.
{"formula": "C6H16GeI2P2", "space_group": "P-1", "property": "band gap", "method": {"name": "HSE06, without phonons or spin–orbit coupling, but for the values that name the coupling", "program": "dft", "known_error": ""}, "notes": ["The change that spin–orbit coupling makes to the gap is from HSE06 made self-consistent with it.", "Coordinates of k are in the reciprocal axes of the conventional cell."], "values": {"band_gap_eV": 3.56, "gap_type": "direct", "valence_top_at": "zone-boundary point k = (0, 0, 0.5)", "conduction_bottom_at": "zone-boundary point k = (0, 0, 0.5)", "least_direct_gap_eV": 3.56, "band_gap_with_spin_orbit_eV": 3.46, "least_direct_gap_with_spin_orbit_eV": 3.46}, "structure": {"cell": {"a": 7.548, "b": 7.656, "c": 12.426, "alpha": 74.79, "beta": 81.24, "gamma": 73.4}, "sites": [["Ge", "2i", 0.1971, 0.2819, 0.1698], ["C", "2i", 0.0095, 0.8992, 0.3019], ["C", "2i", 0.1124, 0.9382, 0.6498], ["C", "2i", 0.241, 0.5386, 0.6745], ["C", "2i", 0.2872, 0.7047, 0.8469], ["C", "2i", 0.3381, 0.782, 0.1561], ["C", "2i", 0.3789, 0.8408, 0.3674], ["P", "2i", 0.1239, 0.7149, 0.7514], ["P", "2i", 0.2389, 0.9375, 0.2491], ["H", "2i", 0.0259, 0.7657, 0.3642], ["H", "2i", 0.0509, 0.1147, 0.7692], ["H", "2i", 0.0557, 0.9279, 0.5765], ["H", "2i", 0.1568, 0.5418, 0.6098], ["H", "2i", 0.2532, 0.9546, 0.624], ["H", "2i", 0.2428, 0.828, 0.8825], ["H", "2i", 0.2652, 0.4015, 0.7324], ["H", "2i", 0.2489, 0.8145, 0.0886], ["H", "2i", 0.2953, 0.5797, 0.9148], ["H", "2i", 0.3227, 0.9159, 0.4333], ["H", "2i", 0.3481, 0.6383, 0.2045], ["H", "2i", 0.3737, 0.5671, 0.6371], ["H", "2i", 0.382, 0.6925, 0.3979], ["H", "2i", 0.4226, 0.6995, 0.7996], ["H", "2i", 0.4757, 0.7985, 0.121], ["H", "2i", 0.4802, 0.1447, 0.6581], ["I", "2i", 0.1262, 0.2264, 0.9613], ["I", "2i", 0.2558, 0.3225, 0.4018]], "relaxed_in": "r²SCAN+rVV10", "starting_structure": "a measured one from the Crystallography Open Database"}, "ground_state": {"method": "r²SCAN+rVV10", "program": "dft", "energy_above_hull_meV_per_atom": 24, "band_gap_eV": 2.99, "band_gap_with_spin_orbit_eV": 2.91, "magnetic_order": "none"}, "run_times": {"this_property": ["HSE06 single point with band energies, 2 runs (54 atoms): 17 s (8 k-points, bands at 1 k-point) and 46 s (18 k-points, bands at 6 k-points) on 32 vCPUs (Intel Xeon).", "HSE06+SOC single point with band energies (54 atoms, 8 k-points, bands at 1 k-point): 2.2 min on 32 vCPUs (Intel Xeon).", "Together these used 1.8 vCPU-hours."]}}